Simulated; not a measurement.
{"formula": "MgNpBr6", "space_group": "C2/m", "property": "Bader charges", "method": {"name": "r²SCAN+rVV10, with Bader's analysis of the density", "program": "our DFT code", "known_error": "In our tests on over 100 crystals, our DFT code's and VASP's mean charges of an element differed by 0.01 e in the median, and by about 0.3 e at most, in perchlorates, where our DFT code's match a calculation with all the electrons."}, "notes": ["A Bader charge is not an oxidation state: in a salt it's usually smaller, and in an alloy it also counts how the atoms share the space.", "Our own script averages the atoms' charges, and gives any maximum of the density on a bond between two like atoms of a non-metal or metalloid to those atoms.", "The values leave out spin–orbit coupling.", "The remaining notes are on the crystal's structure and ground state.", "A partly filled 5f shell has several states in r²SCAN, and a calculation can end in one that is up to 0.1 eV per atom above the lowest, with another gap and another ranking of the magnetic orders.", "The ground state's moments on neptunium are the spins alone, without the orbital moments that spin–orbit coupling brings. The real moments on neptunium, and their order, may be quite different, or they may vanish.", "r²SCAN puts the filled 5f levels of neptunium too high and the empty ones too low, so the real gap may be much wider than r²SCAN's, as it was by 1.5 to 2 eV in our tests of three dioxides.", "r²SCAN+rVV10 can choose the wrong magnetic order, or give one to a crystal that really has none."], "structure": {"cell": {"a": 6.722, "b": 11.662, "c": 6.722, "beta": 108.54}, "sites": [["Mg", "2a", 0, 0, 0], ["Np", "2d", 0, 0.5, 0.5], ["Br", "4i", 0.2507, 0, 0.7518], ["Br", "8j", 0.2381, 0.161, 0.2403]], "relaxed_in": "r²SCAN+rVV10", "starting_structure": "a calculated one from the Alexandria database"}, "values": {"mean_charges_e": {"Mg": 1.72, "Np": 2.15, "Br": -0.64}, "mean_basin_volumes_Å3": {"Mg": 6.0, "Np": 19.4, "Br": 37.3}}, "ground_state": {"method": "r²SCAN+rVV10", "program": "our DFT code", "energy_above_hull_meV_per_atom": 20, "magnetic_order": "antiferromagnetic"}, "run_times": {"this_property": ["Our DFT code, r²SCAN+rVV10 single point with Bader charges (16 atoms, 90 k-points, spin-polarised): 5.1 min on 16 vCPUs (Intel Xeon)."]}}